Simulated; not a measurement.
{"material": "Pd(111) on AlN(10−10) (wurtzite structure)", "family": "metal films on covalent crystals", "design": {"metal": "Pd(111)", "substrate": "AlN(10-10)"}, "interface": "Pd(111) on AlN(10−10) (wurtzite structure)", "metal_structure": "fcc", "model": "A clean film on a clean face, at 0 K. It is strained to a common cell with at least six of its atoms to a layer, and never to a smaller one or a multiple of that, even where the two lattices match, so it usually meets the face at many different sites. The work of adhesion is the work to part them, or twice the metal's surface energy if that is less. The contact angle follows from it by the Young–Dupré equation.", "method": "r²SCAN+rVV10 with PAW at 450 eV, in the DFT code. The learned potential PET-MAD searched for the face's reconstruction and the film's placing, and DFT relaxed the lowest that it found, with the ceramic's lower half held and the film's outer layers rigid. There is no dipole correction. Each material's crystal and surface energy, and an insulator's band edges, were calculated once beforehand, and aren't among this design's timed runs.", "check_against_measurements": {"summary": "This method failed its check. The work of adhesion was compared with published wetting, mostly read at second hand. Nearly all is of liquid drops, whose works were divided by 0.78, the median ratio of the liquids' measured tensions to the calculated surface energies. On 27 pairs, changes were 0.65 J/m² off, where 0.45 was allowed and predicting none gives 0.61, and the values were 0.7 J/m² too high on average, perhaps because the measured faces were oxidised. Changes of metal on one crystal were 0.44 off, against 0.70, and changes of crystal 0.92, against 0.36. The angle was not scored, and the height and the barrier are unchecked. Only six of the listed crystals were compared, and no film of Sb, Bi or a compound.", "properties": {}}, "work_of_adhesion_J_per_m2": 2.64, "work_to_part_J_per_m2": 2.64, "work_to_part_before_sides_relax_J_per_m2": 3.14, "work_to_part_by_PET_MAD_J_per_m2": 2.22, "given_back_as_sides_relax_J_per_m2": {"film": 0.08, "ceramic": 0.42}, "contact_angle_degrees": 67, "metal_surface_energy_J_per_m2": 1.89, "ceramic_surface_energy_mean_of_both_faces_J_per_m2": 2.61, "first_layer_above_highest_ceramic_atom_angstrom": 2.14, "first_layer_to_nearest_ceramic_atom": {"Pd–Al": {"least_angstrom": 2.41, "mean_angstrom": 2.69, "film_atoms": 12, "film_atoms_near_the_least": 6, "near_means_within_angstrom": 0.35}, "Pd–N": {"least_angstrom": 2.09, "mean_angstrom": 2.73, "film_atoms": 12, "film_atoms_near_the_least": 5, "near_means_within_angstrom": 0.35}}, "in_the_top_angstrom_of_a_cell_of_the_bare_face": "2 N and 2 Al", "area_angstrom2": 77.1, "film_principal_strains": [0.0433, -0.0603], "angle_as_laid_between_film_shortest_in_plane_bond_and_face_shortest_repeat_degrees": 0.0, "k_mesh": [5, 2, 1], "electron_barrier_with_HSE06_edges_eV": 3.54, "ceramic_HSE06_gap_on_its_mesh_eV": 5.63, "barrier_range_over_the_middle_atoms_eV": 0.45, "barrier_definition": "The bulk's HSE06 conduction edge, lined up on the electrostatic potential at the slab's middle atoms, less the slab's r²SCAN+rVV10 Fermi level. The range is the span of those atoms' line-ups. That span is between single sites of a thin, relaxed slab, and isn't the mean's error. In 173 test designs the innermost atoms alone moved the mean by at most about 0.25 eV.", "bulk_HSE06_and_r2SCAN_edges_seconds_on_16_CPUs": 20, "structure_relaxed_by_PET_MAD": {"cell_angstrom": [[0.0, 4.973, 0.0], [-15.515, 0.0, 0.0], [0.0, 0.0, 28.869]], "elements": ["Al", "Al", "Al", "Al", "Al", "N", "N", "N", "N", "N", "Al", "Al", "Al", "Al", "Al", "N", "N", "N", "N", "N", "Al", "Al", "Al", "Al", "Al", "N", "N", "N", "N", "N", "Al", "Al", "Al", "Al", "Al", "N", "N", "N", "N", "N", "Al", "Al", "Al", "Al", "Al", "N", "N", "N", "N", "N", "Al", "Al", "Al", "Al", "Al", "N", "N", "N", "N", "N", "Al", "Al", "Al", "Al", "Al", "N", "N", "N", "N", "N", "Al", "Al", "Al", "Al", "Al", "N", "N", "N", "N", "N", "Pd", "Pd", "Pd", "Pd", "Pd", "Pd", "Pd", "Pd", "Pd", "Pd", "Pd", "Pd", "Pd", "Pd", "Pd", "Pd", "Pd", "Pd", "Pd", "Pd", "Pd", "Pd", "Pd", "Pd", "Pd", "Pd", "Pd", "Pd", "Pd", "Pd", "Pd", "Pd", "Pd", "Pd", "Pd", "Pd", "Pd", "Pd", "Pd", "Pd", "Pd", "Pd", "Pd", "Pd", "Pd", "Pd", "Pd", "Pd"], "positions_angstrom": [[-12.412, 0.126, 5.695], [-9.308, 0.126, 5.695], [-6.206, 0.126, 5.695], [-3.103, 0.126, 5.695], [-15.514, 0.126, 5.695], [-12.412, 1.876, 5.5], [-9.309, 1.876, 5.5], [-6.206, 1.876, 5.5], [-3.103, 1.876, 5.5], [0.0, 1.876, 5.5], [-10.86, 2.459, 6.265], [-7.757, 2.459, 6.265], [-4.654, 2.459, 6.265], [-1.551, 2.459, 6.265], [-13.963, 2.459, 6.265], [-10.86, 4.358, 6.333], [-7.757, 4.358, 6.333], [-4.654, 4.358, 6.333], [-1.551, 4.358, 6.333], [-13.963, 4.358, 6.333], [-10.86, 0.015, 8.169], [-7.757, 0.015, 8.169], [-4.654, 0.015, 8.169], [-1.551, 0.015, 8.169], [-13.963, 0.015, 8.169], [-10.86, 1.901, 8.143], [-7.757, 1.901, 8.143], [-4.654, 1.901, 8.143], [-1.552, 1.901, 8.143], [-13.963, 1.901, 8.143], [-12.412, 2.483, 9.022], [-9.309, 2.483, 9.022], [-6.206, 2.483, 9.022], [-3.103, 2.483, 9.022], [0.0, 2.483, 9.022], [-12.412, 4.38, 9.022], [-9.309, 4.38, 9.022], [-6.206, 4.38, 9.022], [-3.103, 4.38, 9.022], [0.0, 4.38, 9.022], [-12.413, 4.976, 10.824], [-9.31, 4.977, 10.815], [-6.206, 4.976, 10.825], [-3.099, 4.972, 10.85], [-0.006, 4.972, 10.849], [-12.413, 1.898, 10.818], [-9.309, 1.897, 10.812], [-6.205, 1.898, 10.818], [-3.099, 1.9, 10.831], [-0.004, 1.9, 10.831], [-10.857, 2.492, 11.688], [-7.761, 2.492, 11.688], [-4.658, 2.49, 11.706], [-1.551, 2.487, 11.733], [-13.96, 2.49, 11.705], [-10.857, 4.382, 11.697], [-7.762, 4.382, 11.698], [-4.662, 4.384, 11.728], [-1.552, 4.388, 11.781], [-13.957, 4.384, 11.726], [-10.844, 4.97, 13.5], [-7.78, 4.97, 13.501], [-4.687, 4.971, 13.547], [-1.553, 4.973, 13.635], [-13.935, 4.972, 13.544], [-10.847, 1.867, 13.477], [-7.772, 1.867, 13.477], [-4.674, 1.875, 13.503], [-1.551, 1.884, 13.548], [-13.944, 1.875, 13.503], [-12.375, 2.481, 14.357], [-9.31, 2.478, 14.362], [-6.244, 2.48, 14.357], [-3.134, 2.49, 14.378], [-15.484, 2.49, 14.376], [-12.367, 4.337, 14.318], [-9.313, 4.333, 14.307], [-6.258, 4.336, 14.32], [-3.156, 4.349, 14.397], [0.05, 4.349, 14.394], [-5.411, 6.836, 16.595], [-4.066, 4.327, 16.409], [-8.012, 6.918, 16.528], [-6.664, 4.427, 16.389], [-10.639, 6.919, 16.525], [-9.323, 4.472, 16.391], [-13.242, 6.839, 16.59], [-11.983, 4.429, 16.39], [-15.808, 6.757, 16.68], [-14.584, 4.331, 16.407], [-18.362, 6.755, 16.684], [-17.083, 4.247, 16.669], [-5.458, 3.415, 18.802], [-4.176, 5.838, 18.88], [-8.039, 3.439, 18.792], [-6.757, 5.887, 18.83], [-10.624, 3.439, 18.791], [-9.332, 5.905, 18.806], [-13.205, 3.416, 18.799], [-11.906, 5.888, 18.828], [-15.783, 3.368, 18.892], [-14.486, 5.839, 18.877], [-18.395, 3.368, 18.893], [-17.088, 5.846, 18.935], [-5.455, 4.936, 21.122], [-4.162, 2.45, 21.122], [-8.041, 4.936, 21.122], [-6.748, 2.45, 21.122], [-10.626, 4.936, 21.122], [-9.334, 2.45, 21.122], [-13.212, 4.936, 21.122], [-11.919, 2.45, 21.122], [-15.798, 4.936, 21.122], [-14.505, 2.45, 21.122], [-18.384, 4.936, 21.122], [-17.091, 2.45, 21.122], [-5.455, 6.594, 23.369], [-4.162, 4.108, 23.369], [-8.041, 6.594, 23.369], [-6.748, 4.108, 23.369], [-10.626, 6.594, 23.369], [-9.334, 4.108, 23.369], [-13.212, 6.594, 23.369], [-11.919, 4.108, 23.369], [-15.798, 6.594, 23.369], [-14.505, 4.108, 23.369], [-18.384, 6.594, 23.369], [-17.091, 4.108, 23.369]]}, "structure_relaxed_by_DFT": {"cell_angstrom": [[0.0, 4.973, 0.0], [-15.515, 0.0, 0.0], [0.0, 0.0, 28.869]], "elements": ["Al", "Al", "Al", "Al", "Al", "N", "N", "N", "N", "N", "Al", "Al", "Al", "Al", "Al", "N", "N", "N", "N", "N", "Al", "Al", "Al", "Al", "Al", "N", "N", "N", "N", "N", "Al", "Al", "Al", "Al", "Al", "N", "N", "N", "N", "N", "Al", "Al", "Al", "Al", "Al", "N", "N", "N", "N", "N", "Al", "Al", "Al", "Al", "Al", "N", "N", "N", "N", "N", "Al", "Al", "Al", "Al", "Al", "N", "N", "N", "N", "N", "Al", "Al", "Al", "Al", "Al", "N", "N", "N", "N", "N", "Pd", "Pd", "Pd", "Pd", "Pd", "Pd", "Pd", "Pd", "Pd", "Pd", "Pd", "Pd", "Pd", "Pd", "Pd", "Pd", "Pd", "Pd", "Pd", "Pd", "Pd", "Pd", "Pd", "Pd", "Pd", "Pd", "Pd", "Pd", "Pd", "Pd", "Pd", "Pd", "Pd", "Pd", "Pd", "Pd", "Pd", "Pd", "Pd", "Pd", "Pd", "Pd", "Pd", "Pd", "Pd", "Pd", "Pd", "Pd"], "positions_angstrom": [[-12.412, 0.126, 5.695], [-9.308, 0.126, 5.695], [-6.206, 0.126, 5.695], [-3.103, 0.126, 5.695], [-15.514, 0.126, 5.695], [-12.412, 1.876, 5.5], [-9.309, 1.876, 5.5], [-6.206, 1.876, 5.5], [-3.103, 1.876, 5.5], [0.0, 1.876, 5.5], [-10.86, 2.459, 6.265], [-7.757, 2.459, 6.265], [-4.654, 2.459, 6.265], [-1.551, 2.459, 6.265], [-13.963, 2.459, 6.265], [-10.86, 4.358, 6.333], [-7.757, 4.358, 6.333], [-4.654, 4.358, 6.333], [-1.551, 4.358, 6.333], [-13.963, 4.358, 6.333], [-10.86, 0.015, 8.169], [-7.757, 0.015, 8.169], [-4.654, 0.015, 8.169], [-1.551, 0.015, 8.169], [-13.963, 0.015, 8.169], [-10.86, 1.901, 8.143], [-7.757, 1.901, 8.143], [-4.654, 1.901, 8.143], [-1.552, 1.901, 8.143], [-13.963, 1.901, 8.143], [-12.412, 2.483, 9.022], [-9.309, 2.483, 9.022], [-6.206, 2.483, 9.022], [-3.103, 2.483, 9.022], [0.0, 2.483, 9.022], [-12.412, 4.38, 9.022], [-9.309, 4.38, 9.022], [-6.206, 4.38, 9.022], [-3.103, 4.38, 9.022], [0.0, 4.38, 9.022], [-12.412, 4.978, 10.822], [-9.309, 4.979, 10.816], [-6.207, 4.978, 10.823], [-3.101, 4.976, 10.839], [-0.004, 4.976, 10.839], [-12.411, 1.9, 10.82], [-9.309, 1.9, 10.817], [-6.208, 1.901, 10.82], [-3.101, 1.902, 10.827], [-0.003, 1.902, 10.827], [-10.858, 2.495, 11.694], [-7.761, 2.495, 11.694], [-4.659, 2.494, 11.701], [-1.552, 2.492, 11.717], [-13.96, 2.494, 11.701], [-10.857, 4.386, 11.7], [-7.762, 4.386, 11.7], [-4.661, 4.388, 11.72], [-1.552, 4.39, 11.756], [-13.958, 4.388, 11.718], [-10.847, 4.975, 13.506], [-7.774, 4.975, 13.507], [-4.676, 4.977, 13.536], [-1.552, 4.977, 13.594], [-13.942, 4.977, 13.533], [-10.851, 1.875, 13.478], [-7.768, 1.875, 13.478], [-4.668, 1.882, 13.488], [-1.552, 1.888, 13.511], [-13.95, 1.882, 13.487], [-12.387, 2.484, 14.362], [-9.31, 2.481, 14.376], [-6.232, 2.484, 14.361], [-3.123, 2.493, 14.361], [-15.494, 2.492, 14.36], [-12.377, 4.34, 14.314], [-9.311, 4.337, 14.306], [-6.244, 4.34, 14.316], [-3.14, 4.349, 14.372], [0.037, 4.349, 14.367], [-5.429, 6.827, 16.598], [-4.078, 4.347, 16.391], [-8.021, 6.886, 16.543], [-6.677, 4.398, 16.387], [-10.634, 6.889, 16.54], [-9.324, 4.428, 16.397], [-13.228, 6.831, 16.593], [-11.974, 4.402, 16.388], [-15.801, 6.794, 16.66], [-14.577, 4.351, 16.387], [-18.371, 6.793, 16.664], [-17.085, 4.302, 16.639], [-5.444, 3.422, 18.766], [-4.167, 5.837, 18.835], [-8.033, 3.444, 18.759], [-6.751, 5.879, 18.802], [-10.624, 3.445, 18.758], [-9.329, 5.902, 18.783], [-13.214, 3.424, 18.764], [-11.907, 5.881, 18.8], [-15.788, 3.382, 18.85], [-14.49, 5.838, 18.833], [-18.384, 3.381, 18.852], [-17.086, 5.848, 18.883], [-5.451, 4.917, 21.066], [-4.158, 2.43, 21.066], [-8.037, 4.917, 21.066], [-6.744, 2.43, 21.066], [-10.622, 4.917, 21.066], [-9.33, 2.43, 21.066], [-13.208, 4.917, 21.066], [-11.915, 2.43, 21.066], [-15.794, 4.917, 21.066], [-14.501, 2.43, 21.066], [-18.38, 4.917, 21.066], [-17.087, 2.43, 21.066], [-5.451, 6.574, 23.313], [-4.158, 4.088, 23.313], [-8.037, 6.574, 23.313], [-6.744, 4.088, 23.313], [-10.622, 6.574, 23.313], [-9.33, 4.088, 23.313], [-13.208, 6.574, 23.313], [-11.915, 4.088, 23.313], [-15.794, 6.574, 23.313], [-14.501, 4.088, 23.313], [-18.38, 6.574, 23.313], [-17.087, 4.088, 23.313]]}, "run_times": ["search of a film's placings with PET-MAD (128 atoms): 74 s on 16 vCPUs (Intel Xeon).", "r²SCAN+rVV10 relaxation of a slab, 5 runs (48 to 128 atoms): 31 to 404 s each on 16 vCPUs (AMD EPYC, Intel Xeon).", "r²SCAN+rVV10 levels of a slab (128 atoms): 89 s on 16 vCPUs (AMD EPYC)."]}